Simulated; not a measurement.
{"material": "Li(110) on ZrSiO₄(100) (zircon structure)", "family": "metal films on ceramics with which they would react", "design": {"metal": "Li(110)", "substrate": "ZrSiO4(100)"}, "interface": "Li(110) on ZrSiO₄(100) (zircon structure)", "metal_structure": "bcc", "model": "A clean film on a clean face, at 0 K. It is strained to a common cell with at least six of its atoms to a layer, and never to a smaller one or a multiple of that, even where the two lattices match, so it usually meets the face at many different sites. The work of adhesion is the work to part them, or twice the metal's surface energy if that is less. The contact angle follows from it by the Young–Dupré equation.", "method": "r²SCAN+rVV10 with PAW at 450 eV, in the DFT code. The learned potential PET-MAD searched for the face's reconstruction and the film's placing, and DFT relaxed the lowest that it found, with the ceramic's lower half held and the film's outer layers rigid. There is no dipole correction. Each material's crystal and surface energy, and an insulator's band edges, were calculated once beforehand, and aren't among this design's timed runs.", "check_against_measurements": {"summary": "This method failed its check. On 45 pairs that would react, changes in the work of adhesion were 1.3 J/m² from those of liquid drops, mostly read at second hand, where 0.45 was allowed and predicting none gives 0.94. Under half of the large changes had the right sign. The drops' works were divided by 0.78, for temperature. A real drop lies on the products of its reaction, while this film lies on the unreacted crystal. The angle was not scored, and the height and any barrier are unchecked.", "properties": {}}, "work_of_adhesion_J_per_m2": 1.09, "work_to_part_J_per_m2": 1.09, "work_to_part_before_sides_relax_J_per_m2": 1.68, "work_to_part_by_PET_MAD_J_per_m2": 1.18, "given_back_as_sides_relax_J_per_m2": {"film": 0.15, "ceramic": 0.44}, "contact_angle_degrees": 7, "metal_surface_energy_J_per_m2": 0.55, "ceramic_surface_energy_mean_of_both_faces_J_per_m2": 1.28, "first_layer_above_highest_ceramic_atom_angstrom": 1.31, "first_layer_to_nearest_ceramic_atom": {"Li–O": {"least_angstrom": 1.85, "mean_angstrom": 2.19, "film_atoms": 9, "film_atoms_near_the_least": 7, "near_means_within_angstrom": 0.35}, "Li–Zr": {"least_angstrom": 2.96, "mean_angstrom": 3.25, "film_atoms": 9, "film_atoms_near_the_least": 5, "near_means_within_angstrom": 0.35}, "Li–Si": {"least_angstrom": 2.75, "mean_angstrom": 3.16, "film_atoms": 9, "film_atoms_near_the_least": 4, "near_means_within_angstrom": 0.35}}, "in_the_top_angstrom_of_a_cell_of_the_bare_face": "2 O", "area_angstrom2": 79.1, "film_principal_strains": [0.0462, -0.0162], "angle_as_laid_between_film_shortest_in_plane_bond_and_face_shortest_repeat_degrees": 28.9, "k_mesh": [4, 2, 1], "electron_barrier_with_HSE06_edges_eV": 1.04, "ceramic_HSE06_gap_on_its_mesh_eV": 6.51, "barrier_range_over_the_middle_atoms_eV": 0.39, "barrier_definition": "The bulk's HSE06 conduction edge, lined up on the electrostatic potential at the slab's middle atoms, less the slab's r²SCAN+rVV10 Fermi level. The range is the span of those atoms' line-ups. That span is between single sites of a thin, relaxed slab, and isn't the mean's error. In 173 test designs the innermost atoms alone moved the mean by at most about 0.25 eV.", "bulk_HSE06_and_r2SCAN_edges_seconds_on_16_CPUs": 24, "structure_relaxed_by_PET_MAD": {"cell_angstrom": [[5.982, 0.0, 0.0], [0.0, 13.215, 0.0], [0.0, 0.0, 28.875]], "elements": ["O", "O", "O", "O", "Zr", "Zr", "Si", "Si", "O", "O", "O", "O", "Zr", "Zr", "Si", "Si", "O", "O", "O", "O", "O", "O", "O", "O", "O", "O", "O", "O", "Zr", "Zr", "Si", "Si", "O", "O", "O", "O", "Zr", "Zr", "Si", "Si", "O", "O", "O", "O", "O", "O", "O", "O", "O", "O", "O", "O", "Zr", "Zr", "Si", "Si", "O", "O", "O", "O", "Zr", "Zr", "Si", "Si", "O", "O", "O", "O", "O", "O", "O", "O", "Li", "Li", "Li", "Li", "Li", "Li", "Li", "Li", "Li", "Li", "Li", "Li", "Li", "Li", "Li", "Li", "Li", "Li", "Li", "Li", "Li", "Li", "Li", "Li", "Li", "Li", "Li", "Li", "Li", "Li", "Li", "Li", "Li", "Li", "Li", "Li"], "positions_angstrom": [[2.499, 1.65, 5.501], [2.499, 8.258, 5.501], [3.483, 4.954, 5.5], [3.483, 11.562, 5.5], [5.163, 4.954, 6.722], [5.163, 11.561, 6.722], [3.704, 1.65, 6.563], [3.704, 8.258, 6.563], [4.842, 2.841, 6.546], [4.842, 9.449, 6.546], [4.843, 0.46, 6.547], [4.843, 7.068, 6.547], [0.819, 1.65, 6.723], [0.819, 8.258, 6.723], [2.278, 4.953, 6.563], [2.278, 11.56, 6.563], [1.141, 6.144, 6.547], [1.141, 12.751, 6.547], [1.14, 3.763, 6.546], [1.14, 10.371, 6.546], [2.723, 1.651, 7.91], [2.723, 8.258, 7.91], [3.261, 4.954, 7.909], [3.261, 11.562, 7.909], [5.646, 4.955, 8.768], [5.646, 11.562, 8.768], [0.336, 1.653, 8.768], [0.336, 8.26, 8.768], [2.243, 1.652, 9.986], [2.243, 8.259, 9.986], [0.748, 4.956, 9.986], [0.748, 11.563, 9.986], [1.818, 6.174, 9.986], [1.818, 12.781, 9.986], [1.818, 3.737, 9.986], [1.818, 10.345, 9.986], [3.739, 4.956, 9.986], [3.739, 11.563, 9.986], [5.235, 1.652, 9.986], [5.235, 8.259, 9.986], [4.164, 2.87, 9.986], [4.164, 9.478, 9.986], [4.164, 0.434, 9.986], [4.164, 7.041, 9.986], [5.703, 4.98, 11.25], [5.706, 11.555, 11.256], [0.303, 1.637, 11.228], [0.303, 8.258, 11.223], [2.668, 1.642, 12.082], [2.654, 8.245, 12.136], [3.324, 4.989, 12.14], [3.274, 11.564, 12.16], [5.258, 4.942, 13.289], [5.224, 11.547, 13.3], [3.754, 1.673, 13.276], [3.717, 8.249, 13.358], [4.837, 2.88, 13.297], [4.8, 9.47, 13.353], [4.804, 0.429, 13.345], [4.812, 7.036, 13.383], [0.779, 1.651, 13.273], [0.737, 8.252, 13.227], [2.297, 4.954, 13.387], [2.286, 11.56, 13.444], [1.222, 6.186, 13.532], [1.179, 12.76, 13.594], [1.215, 3.743, 13.393], [1.229, 10.31, 13.557], [2.751, 1.65, 14.552], [2.764, 8.237, 14.683], [3.314, 4.914, 14.66], [3.361, 11.613, 14.671], [8.473, 3.211, 15.582], [5.66, 2.497, 16.319], [9.792, 0.27, 15.431], [7.815, 6.624, 15.534], [4.362, 5.155, 16.203], [7.678, 9.702, 15.611], [10.42, 8.125, 15.957], [6.925, 12.894, 15.749], [10.257, 11.109, 16.225], [10.187, 3.204, 18.645], [7.716, 1.666, 18.414], [5.108, 0.202, 18.369], [9.506, 6.164, 18.666], [6.911, 4.589, 18.25], [9.019, 9.065, 18.549], [6.277, 7.511, 18.301], [8.44, 12.0, 18.551], [5.884, 10.436, 18.408], [8.677, 3.934, 20.919], [6.018, 2.466, 20.919], [9.341, 0.997, 20.919], [8.012, 6.871, 20.919], [5.353, 5.402, 20.919], [7.347, 9.807, 20.919], [10.671, 8.339, 20.919], [6.682, 12.744, 20.919], [10.006, 11.276, 20.919], [10.338, 3.2, 23.375], [7.68, 1.732, 23.375], [5.021, 0.263, 23.375], [9.674, 6.136, 23.375], [7.015, 4.668, 23.375], [9.009, 9.073, 23.375], [6.35, 7.605, 23.375], [8.344, 12.01, 23.375], [5.686, 10.541, 23.375]]}, "structure_relaxed_by_DFT": {"cell_angstrom": [[5.982, 0.0, 0.0], [0.0, 13.215, 0.0], [0.0, 0.0, 28.875]], "elements": ["O", "O", "O", "O", "Zr", "Zr", "Si", "Si", "O", "O", "O", "O", "Zr", "Zr", "Si", "Si", "O", "O", "O", "O", "O", "O", "O", "O", "O", "O", "O", "O", "Zr", "Zr", "Si", "Si", "O", "O", "O", "O", "Zr", "Zr", "Si", "Si", "O", "O", "O", "O", "O", "O", "O", "O", "O", "O", "O", "O", "Zr", "Zr", "Si", "Si", "O", "O", "O", "O", "Zr", "Zr", "Si", "Si", "O", "O", "O", "O", "O", "O", "O", "O", "Li", "Li", "Li", "Li", "Li", "Li", "Li", "Li", "Li", "Li", "Li", "Li", "Li", "Li", "Li", "Li", "Li", "Li", "Li", "Li", "Li", "Li", "Li", "Li", "Li", "Li", "Li", "Li", "Li", "Li", "Li", "Li", "Li", "Li", "Li", "Li"], "positions_angstrom": [[2.499, 1.65, 5.501], [2.499, 8.258, 5.501], [3.483, 4.954, 5.5], [3.483, 11.562, 5.5], [5.163, 4.954, 6.722], [5.163, 11.561, 6.722], [3.704, 1.65, 6.563], [3.704, 8.258, 6.563], [4.842, 2.841, 6.546], [4.842, 9.449, 6.546], [4.843, 0.46, 6.547], [4.843, 7.068, 6.547], [0.819, 1.65, 6.723], [0.819, 8.258, 6.723], [2.278, 4.953, 6.563], [2.278, 11.56, 6.563], [1.141, 6.144, 6.547], [1.141, 12.751, 6.547], [1.14, 3.763, 6.546], [1.14, 10.371, 6.546], [2.723, 1.651, 7.91], [2.723, 8.258, 7.91], [3.261, 4.954, 7.909], [3.261, 11.562, 7.909], [5.646, 4.955, 8.768], [5.646, 11.562, 8.768], [0.336, 1.653, 8.768], [0.336, 8.26, 8.768], [2.243, 1.652, 9.986], [2.243, 8.259, 9.986], [0.748, 4.956, 9.986], [0.748, 11.563, 9.986], [1.818, 6.174, 9.986], [1.818, 12.781, 9.986], [1.818, 3.737, 9.986], [1.818, 10.345, 9.986], [3.739, 4.956, 9.986], [3.739, 11.563, 9.986], [5.235, 1.652, 9.986], [5.235, 8.259, 9.986], [4.164, 2.87, 9.986], [4.164, 9.478, 9.986], [4.164, 0.434, 9.986], [4.164, 7.041, 9.986], [5.679, 4.983, 11.211], [5.68, 11.556, 11.217], [0.328, 1.638, 11.193], [0.32, 8.26, 11.196], [2.681, 1.618, 12.04], [2.662, 8.231, 12.096], [3.318, 4.99, 12.089], [3.262, 11.559, 12.1], [5.241, 4.923, 13.293], [5.201, 11.549, 13.311], [3.77, 1.659, 13.238], [3.731, 8.236, 13.32], [4.842, 2.874, 13.191], [4.798, 9.466, 13.278], [4.827, 0.428, 13.257], [4.818, 7.018, 13.298], [0.794, 1.646, 13.285], [0.762, 8.24, 13.26], [2.297, 4.934, 13.344], [2.27, 11.557, 13.389], [1.23, 6.166, 13.491], [1.17, 12.761, 13.496], [1.22, 3.726, 13.265], [1.224, 10.304, 13.468], [2.748, 1.676, 14.492], [2.74, 8.224, 14.618], [3.35, 4.862, 14.588], [3.368, 11.634, 14.585], [8.531, 3.158, 15.655], [5.698, 2.45, 16.396], [9.474, 0.311, 15.618], [7.794, 6.641, 15.59], [4.337, 5.137, 16.197], [7.565, 9.584, 15.768], [10.334, 8.168, 16.029], [6.673, 12.792, 15.948], [10.088, 11.099, 16.192], [10.16, 3.275, 18.618], [7.791, 1.597, 18.366], [4.982, 0.245, 18.377], [9.527, 6.222, 18.619], [6.977, 4.611, 18.161], [8.988, 9.089, 18.548], [6.31, 7.529, 18.176], [8.359, 11.943, 18.485], [5.82, 10.479, 18.268], [8.655, 3.938, 20.862], [5.996, 2.469, 20.862], [9.32, 1.001, 20.862], [7.99, 6.874, 20.862], [5.331, 5.406, 20.862], [7.325, 9.811, 20.862], [10.649, 8.342, 20.862], [6.661, 12.747, 20.862], [9.984, 11.279, 20.862], [10.317, 3.203, 23.319], [7.658, 1.735, 23.319], [4.999, 0.267, 23.319], [9.652, 6.14, 23.319], [6.993, 4.672, 23.319], [8.987, 9.077, 23.319], [6.328, 7.608, 23.319], [8.322, 12.013, 23.319], [5.664, 10.545, 23.319]]}, "notes_on_the_results": {"warnings": ["By PET-MAD's energies of known phases, these two would react, by 0.39 eV an atom. This is their contact before any new phase has grown."]}, "run_times": ["search of a film's placings with PET-MAD (108 atoms): 149 s on 16 vCPUs (AMD EPYC).", "r²SCAN+rVV10 relaxation of a slab, 5 runs (36 to 108 atoms): 29 to 226 s each on 16 vCPUs (AMD EPYC, Intel Xeon).", "r²SCAN+rVV10 levels of a slab (108 atoms): 26 s on 16 vCPUs (AMD EPYC)."]}